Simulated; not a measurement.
{"pair": "Ti–Zn", "atomic_numbers": [22, 30], "series": ["Short-range repulsion between Ti and another atom", "Short-range repulsion between Zn and another atom"], "about": "The energy of two neutral atoms as they're pushed together, over that of the separate atoms in the same method. It sets how an ion scatters and slows in plasma etching, sputtering and implantation. Each value is that of the lowest electronic state found with the nuclei at rest. A real collision can be too fast to stay in that state, and can eject electrons, and in a solid the neighbours change the last few eV.", "method": "All-electron calculations in PySCF, spin-unrestricted, with scalar relativity (spin-free X2C), Gaussian nuclei, density fitting and no spin–orbit coupling. The basis is Dyall's uncontracted all-electron triple-zeta one, to which we added even-tempered diffuse functions, and d and f functions in its gaps. It has no counterpoise correction. Of the functionals, r²SCAN is the main one, and only ωB97M-V has a term for dispersion.", "search": "At each distance r²SCAN searched the spins and the numbers of filled σ, π, δ and φ orbitals, in the like double-zeta basis, with real orbitals and the symmetry C2v. It moved one electron at a time, tried the neighbouring distances' configurations and orbitals, and tried opposite spins on the two atoms. The other methods ranked up to twelve of its configurations within 2 eV of its lowest, in that basis. Its own lowest few and each of theirs were then run in the triple-zeta basis, where each method gives its lowest. They all start from r²SCAN's orbitals, so they can miss a state that it puts higher or lacks, as where Hartree–Fock would part the two spins further, or slide into another of the same symmetry. No solution's stability was tested, so one may be a saddle point, and too high. For each free atom, up to eight within 2 eV were run in every method. A d-block atom was also run from every high-spin filling of its s and d orbitals, and of their hybrids. Under about 100 eV, Hartree–Fock then made a like search of its own for the pair, and gives the lower of its two results. MP2 and CCSD(T) weren't run on that search's states.", "correlated_methods": "CCSD(T) is unrestricted MP2 in the triple-zeta basis, plus the difference between CCSD(T) and MP2 in the double-zeta one, without its highest empty orbitals. For the pair it's the lowest over the configurations that are lowest in r²SCAN, ωB97M-V or MP2. A run with an amplitude over 0.6 has broken down, and isn't counted, for the pair or for an atom. CCSD(T) also needs the same Hartree–Fock determinant in both bases. So under 100 eV it isn't given where a jump in the difference between their MP2 correlation energies suggests otherwise, as at about 0.2% of points. MP2 and CCSD(T) correlate the outer 32 of the 52 electrons, and are given only at distances where a gap still lies between those and the rest. In MP2 tests of four heavy pairs that freeze shallow shells, that raised the repulsion by up to 4% at 20 to 110 eV, and by up to 16% at a few eV.", "formulas": "ZBL, Kr–C and Molière aren't calculations of this pair. They're the general screened Coulomb formulas that simulators of sputtering and implantation use, with the last two on Firsov's screening length, as in SDTrimSP's manual (Mutzke et al., report IPP 2019-02).", "numerical_checks": "A sample of 89 pairs was searched again, about twice as widely. Atoms with open d shells are the hardest to search, and there is one such atom in 39 of those pairs, and two in 14. Of the sample's 1845 distances, the second search was over 0.05 eV lower at 5 (at worst by 0.08 eV, for Mg–La at 2.2 Å, or 4% of its energy of 2.11 eV), and the first at 4 (at worst by 0.12 eV, for Br–Zr at 2 Å, or 7.1% of its energy of -1.67 eV). At 24 test geometries of 12 pairs, a much finer grid, exact integrals on the same density, and dropping fewer nearly dependent functions each moved r²SCAN's repulsion by at most 0.004 eV, and at most 0.7%.", "lab_check": "This sort of pair hasn't been checked against measurements, which we have only for pairs of noble gases. Pairs of noble gases missed our check against 26 curves of 14 pairs, which were fitted to the scattering of fast beams between 1954 and 1974, and mostly come from one review (Leonas, Sov. Phys. Usp. 15, 266 (1973)). At the middles of those curves, from 0.4 to 78 eV, r²SCAN's closest approach is off by a mean 5.4% (the mark was 5%, the signed mean is +3.7% and the worst 13%), CCSD(T)'s by 5.4% and the ZBL formula's by 9.7%. In its changes between pairs, of a mean 0.61 Å, r²SCAN is off by 21% (the mark was a third), with the right sign in 219 of the 222 over 0.1 Å.", "doubts": ["CCSD(T) puts the free Ti atom's configuration that is lowest in r²SCAN 0.9 eV over another. So the two methods' curves end in unlike atoms, and r²SCAN's last few eV are less sure, as are the formulas' errors against them."], "free_atoms_in_r²SCAN": {"Ti": {"spin": 4, "highest_filled_level_eV": -2.77, "spin_in_other_methods": {"PBE0": 2, "ωB97M-V": 2, "Hartree–Fock": 2, "MP2": 2, "CCSD(T)": 2}}, "Zn": {"spin": 0, "highest_filled_level_eV": -6.22}}, "energies_eV": [{"distance_Å": 0.2, "r²SCAN": 11979.3, "LDA": 11957.2, "PBE0": 11974.4, "ωB97M-V": 11980.3, "Hartree–Fock": 11988.1, "MP2": 11987.6, "CCSD(T)": 11987.3, "ZBL": 11831.8, "Kr–C": 11826.5, "Molière": 11478.8}, {"distance_Å": 0.25, "r²SCAN": 7275.1, "LDA": 7258.7, "PBE0": 7271.5, "ωB97M-V": 7276.3, "Hartree–Fock": 7278.6, "MP2": 7279.9, "CCSD(T)": 7279.3, "ZBL": 7301.8, "Kr–C": 7378.5, "Molière": 7312.1}, {"distance_Å": 0.3, "r²SCAN": 4692.2, "LDA": 4679.0, "PBE0": 4689.7, "ωB97M-V": 4693.7, "Hartree–Fock": 4695.1, "MP2": 4696.2, "CCSD(T)": 4695.6, "ZBL": 4769.1, "Kr–C": 4871.1, "Molière": 4973.8}, {"distance_Å": 0.35, "r²SCAN": 3199.3, "LDA": 3187.6, "PBE0": 3197.2, "ωB97M-V": 3200.4, "Hartree–Fock": 3202.5, "MP2": 3202.9, "CCSD(T)": 3202.2, "ZBL": 3248.7, "Kr–C": 3346.9, "Molière": 3541.8}, {"distance_Å": 0.4, "r²SCAN": 2281.9, "LDA": 2272.1, "PBE0": 2280.3, "ωB97M-V": 2283.1, "Hartree–Fock": 2285.7, "MP2": 2285.6, "CCSD(T)": 2285.1, "ZBL": 2287.1, "Kr–C": 2370.4, "Molière": 2606.0}, {"distance_Å": 0.45, "r²SCAN": 1632.5, "LDA": 1624.3, "PBE0": 1631.1, "ωB97M-V": 1633.4, "Hartree–Fock": 1635.7, "MP2": 1634.7, "CCSD(T)": 1634.4, "ZBL": 1653.3, "Kr–C": 1719.9, "Molière": 1963.6}, {"distance_Å": 0.5, "r²SCAN": 1149.9, "LDA": 1143.7, "PBE0": 1149.0, "ωB97M-V": 1151.1, "Hartree–Fock": 1151.5, "MP2": 1151.6, "CCSD(T)": 1151.4, "ZBL": 1221.5, "Kr–C": 1273.2, "Molière": 1506.1}, {"distance_Å": 0.6, "r²SCAN": 604.0, "LDA": 599.9, "PBE0": 603.8, "ωB97M-V": 605.5, "Hartree–Fock": 605.5, "MP2": 605.2, "CCSD(T)": 605.4, "ZBL": 701.9, "Kr–C": 732.2, "Molière": 919.9}, {"distance_Å": 0.7, "r²SCAN": 344.9, "LDA": 341.8, "PBE0": 344.9, "ωB97M-V": 346.3, "Hartree–Fock": 346.8, "MP2": 345.8, "CCSD(T)": 346.3, "ZBL": 424.8, "Kr–C": 443.0, "Molière": 581.4}, {"distance_Å": 0.8, "r²SCAN": 210.5, "LDA": 208.0, "PBE0": 210.8, "ωB97M-V": 211.9, "Hartree–Fock": 213.4, "MP2": 211.3, "CCSD(T)": 212.1, "ZBL": 267.3, "Kr–C": 278.6, "Molière": 376.0}, {"distance_Å": 0.9, "r²SCAN": 133.2, "LDA": 130.9, "PBE0": 133.7, "ωB97M-V": 134.7, "Hartree–Fock": 137.1, "MP2": 133.9, "CCSD(T)": 135.0, "ZBL": 173.2, "Kr–C": 180.5, "Molière": 247.3}, {"distance_Å": 1.0, "r²SCAN": 85.25, "LDA": 83.1, "PBE0": 85.84, "ωB97M-V": 86.69, "Hartree–Fock": 89.91, "MP2": 85.76, "CCSD(T)": 87.14, "ZBL": 115.0, "Kr–C": 119.7, "Molière": 164.8}, {"distance_Å": 1.1, "r²SCAN": 54.89, "LDA": 52.87, "PBE0": 55.55, "ωB97M-V": 56.27, "Hartree–Fock": 59.88, "MP2": 55.28, "CCSD(T)": 56.75, "ZBL": 77.96, "Kr–C": 80.77, "Molière": 110.9}, {"distance_Å": 1.2, "r²SCAN": 35.81, "LDA": 33.92, "PBE0": 36.46, "ωB97M-V": 37.09, "Hartree–Fock": 40.71, "MP2": 36.19, "CCSD(T)": 37.54, "ZBL": 53.79, "Kr–C": 55.28, "Molière": 75.26}, {"distance_Å": 1.3, "r²SCAN": 23.84, "LDA": 22.11, "PBE0": 24.46, "ωB97M-V": 25.02, "Hartree–Fock": 28.1, "MP2": 24.33, "CCSD(T)": 25.44, "ZBL": 37.72, "Kr–C": 38.25, "Molière": 51.44}, {"distance_Å": 1.4, "r²SCAN": 15.93, "LDA": 14.57, "PBE0": 16.64, "ωB97M-V": 17.24, "Hartree–Fock": 19.72, "MP2": 16.55, "CCSD(T)": 17.47, "ZBL": 26.84, "Kr–C": 26.7, "Molière": 35.36}, {"distance_Å": 1.5, "r²SCAN": 10.72, "LDA": 9.477, "PBE0": 11.38, "ωB97M-V": 11.97, "Hartree–Fock": 14.16, "MP2": 11.47, "CCSD(T)": 12.17, "ZBL": 19.35, "Kr–C": 18.77, "Molière": 24.44}, {"distance_Å": 1.6, "r²SCAN": 7.22, "LDA": 6.08, "PBE0": 7.805, "ωB97M-V": 8.392, "Hartree–Fock": 10.36, "MP2": 8.28, "CCSD(T)": 8.575, "ZBL": 14.13, "Kr–C": 13.28, "Molière": 16.96}, {"distance_Å": 1.8, "r²SCAN": 3.115, "LDA": 2.175, "PBE0": 3.567, "ωB97M-V": 4.147, "Hartree–Fock": 5.782, "MP2": 4.054, "CCSD(T)": 4.296, "ZBL": 7.795, "Kr–C": 6.734, "Molière": 8.267}, {"distance_Å": 2.0, "r²SCAN": 1.073, "LDA": 0.323, "PBE0": 1.424, "ωB97M-V": 2.002, "Hartree–Fock": 3.347, "MP2": 1.915, "CCSD(T)": 2.143, "ZBL": 4.469, "Kr–C": 3.465, "Molière": 4.079}, {"distance_Å": 2.2, "r²SCAN": 0.071, "LDA": -0.51, "PBE0": 0.36, "ωB97M-V": 0.944, "Hartree–Fock": 1.988, "MP2": 0.882, "CCSD(T)": 1.097, "ZBL": 2.645, "Kr–C": 1.803, "Molière": 2.033}, {"distance_Å": 2.4, "r²SCAN": -0.373, "LDA": -0.822, "PBE0": -0.123, "ωB97M-V": 0.47, "Hartree–Fock": 1.286, "MP2": 0.433, "CCSD(T)": 0.645, "ZBL": 1.606, "Kr–C": 0.947, "Molière": 1.022}], "closest_approach": {"about": "The turning point of a head-on collision with that energy in the centre-of-mass frame, by interpolating each method's energies.", "values": [{"energy_eV": 1, "distance_Å": {"r²SCAN": 2.011, "LDA": 1.908, "PBE0": 2.064, "ωB97M-V": 2.184, "MP2": 2.167, "CCSD(T)": 2.232, "ZBL": 2.598, "Kr–C": 2.383, "Molière": 2.406}, "formulas'_errors_in_%_of_r²SCAN's_distance": {"ZBL": 29.2, "Kr–C": 18.5, "Molière": 19.7}, "of_the_methods_but_Hartree–Fock": {"spread_in_%_of_r²SCAN's_distance": 16.1, "against_ZBL": "all stop the atoms closer together"}}, {"energy_eV": 3, "distance_Å": {"r²SCAN": 1.808, "LDA": 1.743, "PBE0": 1.841, "ωB97M-V": 1.89, "Hartree–Fock": 2.041, "MP2": 1.881, "CCSD(T)": 1.903, "ZBL": 2.151, "Kr–C": 2.044, "Molière": 2.088}, "formulas'_errors_in_%_of_r²SCAN's_distance": {"ZBL": 19.0, "Kr–C": 13.0, "Molière": 15.5}, "of_the_methods_but_Hartree–Fock": {"spread_in_%_of_r²SCAN's_distance": 8.8, "against_ZBL": "all stop the atoms closer together"}}, {"energy_eV": 10, "distance_Å": {"r²SCAN": 1.518, "LDA": 1.488, "PBE0": 1.534, "ωB97M-V": 1.551, "Hartree–Fock": 1.612, "MP2": 1.542, "CCSD(T)": 1.556, "ZBL": 1.715, "Kr–C": 1.683, "Molière": 1.747}, "formulas'_errors_in_%_of_r²SCAN's_distance": {"ZBL": 13.0, "Kr–C": 10.9, "Molière": 15.1}, "of_the_methods_but_Hartree–Fock": {"spread_in_%_of_r²SCAN's_distance": 4.5, "against_ZBL": "all stop the atoms closer together"}}, {"energy_eV": 30, "distance_Å": {"r²SCAN": 1.243, "LDA": 1.228, "PBE0": 1.248, "ωB97M-V": 1.253, "Hartree–Fock": 1.282, "MP2": 1.247, "CCSD(T)": 1.257, "ZBL": 1.367, "Kr–C": 1.367, "Molière": 1.444}, "formulas'_errors_in_%_of_r²SCAN's_distance": {"ZBL": 9.9, "Kr–C": 10.0, "Molière": 16.2}, "of_the_methods_but_Hartree–Fock": {"spread_in_%_of_r²SCAN's_distance": 2.3, "against_ZBL": "all stop the atoms closer together"}}, {"energy_eV": 100, "distance_Å": {"r²SCAN": 0.964, "LDA": 0.959, "PBE0": 0.965, "ωB97M-V": 0.967, "Hartree–Fock": 0.974, "MP2": 0.965, "CCSD(T)": 0.968, "ZBL": 1.035, "Kr–C": 1.045, "Molière": 1.126}, "formulas'_errors_in_%_of_r²SCAN's_distance": {"ZBL": 7.4, "Kr–C": 8.4, "Molière": 16.9}, "of_the_methods_but_Hartree–Fock": {"spread_in_%_of_r²SCAN's_distance": 0.9, "against_ZBL": "all stop the atoms closer together"}}, {"energy_eV": 300, "distance_Å": {"r²SCAN": 0.727, "LDA": 0.725, "PBE0": 0.727, "ωB97M-V": 0.728, "Hartree–Fock": 0.729, "MP2": 0.728, "CCSD(T)": 0.728, "ZBL": 0.774, "Kr–C": 0.784, "Molière": 0.853}, "formulas'_errors_in_%_of_r²SCAN's_distance": {"ZBL": 6.5, "Kr–C": 7.8, "Molière": 17.4}, "of_the_methods_but_Hartree–Fock": {"spread_in_%_of_r²SCAN's_distance": 0.4, "against_ZBL": "all stop the atoms closer together"}}, {"energy_eV": 1000, "distance_Å": {"r²SCAN": 0.521, "LDA": 0.52, "PBE0": 0.521, "ωB97M-V": 0.521, "Hartree–Fock": 0.521, "MP2": 0.521, "CCSD(T)": 0.521, "ZBL": 0.535, "Kr–C": 0.542, "Molière": 0.582}, "formulas'_errors_in_%_of_r²SCAN's_distance": {"ZBL": 2.7, "Kr–C": 4.2, "Molière": 11.9}, "of_the_methods_but_Hartree–Fock": {"spread_in_%_of_r²SCAN's_distance": 0.2, "against_ZBL": "all stop the atoms closer together"}}, {"energy_eV": 3000, "distance_Å": {"r²SCAN": 0.3592, "LDA": 0.3586, "PBE0": 0.3591, "ωB97M-V": 0.3592, "Hartree–Fock": 0.3593, "MP2": 0.3593, "CCSD(T)": 0.3593, "ZBL": 0.361, "Kr–C": 0.3654, "Molière": 0.3765}, "formulas'_errors_in_%_of_r²SCAN's_distance": {"ZBL": 0.5, "Kr–C": 1.8, "Molière": 4.8}, "of_the_methods_but_Hartree–Fock": {"spread_in_%_of_r²SCAN's_distance": 0.2, "against_ZBL": "all stop the atoms closer together"}}]}, "momentum_transfer_cross_section": {"about": "The classical scattering integral of 1 − cos θ over the impact area, at that energy in the centre-of-mass frame, by our own quadrature. A calculated curve counts only where it's positive, so the pair's attraction is left out. The nuclear stopping is the energy that the moving atom loses to one at rest, integrated over the impact area, and so is that area times half its loss in a head-on collision. It's for the elements' mean masses, and leaves out electronic stopping.", "values": [{"energy_eV": 100, "area_Å²": {"r²SCAN": 3.43, "LDA": 3.39, "PBE0": 3.44, "ωB97M-V": 3.45, "MP2": 3.43, "ZBL": 4.0, "Kr–C": 4.07, "Molière": 4.66}, "formulas'_errors_in_%_of_r²SCAN's_area": {"ZBL": 16.5, "Kr–C": 18.6, "Molière": 35.9}, "nuclear_stopping": {"Ti on Zn": {"energy_in_the_laboratory_eV": 173, "eV_Å²": {"r²SCAN": 290.0, "ZBL": 338.0}}, "Zn on Ti": {"energy_in_the_laboratory_eV": 237, "eV_Å²": {"r²SCAN": 396.0, "ZBL": 462.0}}}}, {"energy_eV": 300, "area_Å²": {"r²SCAN": 2.03, "LDA": 2.02, "PBE0": 2.03, "ωB97M-V": 2.04, "MP2": 2.03, "ZBL": 2.31, "Kr–C": 2.37, "Molière": 2.79}, "formulas'_errors_in_%_of_r²SCAN's_area": {"ZBL": 13.7, "Kr–C": 16.5, "Molière": 37.6}, "nuclear_stopping": {"Ti on Zn": {"energy_in_the_laboratory_eV": 520, "eV_Å²": {"r²SCAN": 515.0, "ZBL": 586.0}}, "Zn on Ti": {"energy_in_the_laboratory_eV": 710, "eV_Å²": {"r²SCAN": 703.0, "ZBL": 800.0}}}}, {"energy_eV": 1000, "area_Å²": {"r²SCAN": 1.05, "LDA": 1.05, "PBE0": 1.05, "ωB97M-V": 1.05, "MP2": 1.05, "ZBL": 1.15, "Kr–C": 1.18, "Molière": 1.39}, "formulas'_errors_in_%_of_r²SCAN's_area": {"ZBL": 9.4, "Kr–C": 12.4, "Molière": 32.3}, "nuclear_stopping": {"Ti on Zn": {"energy_in_the_laboratory_eV": 1732, "eV_Å²": {"r²SCAN": 890.0, "ZBL": 974.0}}, "Zn on Ti": {"energy_in_the_laboratory_eV": 2366, "eV_Å²": {"r²SCAN": 1220.0, "ZBL": 1330.0}}}}, {"energy_eV": 3000, "area_Å²": {"r²SCAN": 0.544, "LDA": 0.542, "PBE0": 0.543, "ωB97M-V": 0.544, "MP2": 0.544, "ZBL": 0.552, "Kr–C": 0.568, "Molière": 0.631}, "formulas'_errors_in_%_of_r²SCAN's_area": {"ZBL": 1.6, "Kr–C": 4.5, "Molière": 16.1}, "nuclear_stopping": {"Ti on Zn": {"energy_in_the_laboratory_eV": 5196, "eV_Å²": {"r²SCAN": 1380.0, "ZBL": 1400.0}}, "Zn on Ti": {"energy_in_the_laboratory_eV": 7098, "eV_Å²": {"r²SCAN": 1880.0, "ZBL": 1910.0}}}}]}, "electronic_states": {"about": "In r²SCAN. The screening is the energy as a share of the bare nuclei's repulsion. The spin is the excess of electrons with one spin over those with the other, or 2S. Where S² is well over S(S + 1), the determinant mixes several spin states, and its spin needn't be the true ground state's. Other methods' spins are given where their lowest configuration's differs. A dipole is positive if the second atom's end is. The next configuration's energy is over the lowest's, and is given only where one that was run lies within 1 eV. It has to differ in its numbers of σ, π, δ or φ electrons, or of doubly filled orbitals.", "values": [{"distance_Å": 0.2, "screening": 0.252, "electrons": "21 σ, 24 π, 7 δ", "spin": 2, "S²": 2.01, "highest_filled_level_eV": -3.93, "dipole_D": 1.37, "spin_in_other_methods": {"Hartree–Fock": 4}, "next_configuration_eV": 0.31, "starts_tried": 19}, {"distance_Å": 0.25, "screening": 0.191, "electrons": "22 σ, 24 π, 6 δ", "spin": 4, "S²": 6.01, "highest_filled_level_eV": -5.6, "dipole_D": -0.73, "starts_tried": 16}, {"distance_Å": 0.3, "screening": 0.148, "electrons": "22 σ, 24 π, 6 δ", "spin": 4, "S²": 6.01, "highest_filled_level_eV": -5.69, "dipole_D": -0.93, "starts_tried": 17}, {"distance_Å": 0.35, "screening": 0.118, "electrons": "22 σ, 24 π, 6 δ", "spin": 2, "S²": 2.02, "highest_filled_level_eV": -4.17, "dipole_D": -1.62, "next_configuration_eV": 0.01, "starts_tried": 19}, {"distance_Å": 0.4, "screening": 0.096, "electrons": "22 σ, 24 π, 6 δ", "spin": 2, "S²": 2.01, "highest_filled_level_eV": -4.5, "dipole_D": -3.32, "next_configuration_eV": 0.91, "starts_tried": 23}, {"distance_Å": 0.45, "screening": 0.0773, "electrons": "24 σ, 24 π, 4 δ", "spin": 0, "S²": 0.0, "highest_filled_level_eV": -5.29, "dipole_D": -3.57, "next_configuration_eV": 0.47, "starts_tried": 17}, {"distance_Å": 0.5, "screening": 0.0605, "electrons": "24 σ, 23 π, 5 δ", "spin": 2, "S²": 2.01, "highest_filled_level_eV": -3.92, "dipole_D": -3.41, "next_configuration_eV": 0.58, "starts_tried": 19}, {"distance_Å": 0.6, "screening": 0.0381, "electrons": "24 σ, 22 π, 6 δ", "spin": 4, "S²": 6.02, "highest_filled_level_eV": -3.22, "dipole_D": -3.02, "starts_tried": 17}, {"distance_Å": 0.7, "screening": 0.0254, "electrons": "24 σ, 22 π, 6 δ", "spin": 4, "S²": 6.02, "highest_filled_level_eV": -4.17, "dipole_D": -3.85, "starts_tried": 18}, {"distance_Å": 0.8, "screening": 0.0177, "electrons": "24 σ, 22 π, 6 δ", "spin": 4, "S²": 6.03, "highest_filled_level_eV": -4.17, "dipole_D": -4.53, "starts_tried": 23}, {"distance_Å": 0.9, "screening": 0.0126, "electrons": "24 σ, 22 π, 6 δ", "spin": 4, "S²": 6.03, "highest_filled_level_eV": -4.16, "dipole_D": -5.09, "starts_tried": 18}, {"distance_Å": 1.0, "screening": 0.00897, "electrons": "24 σ, 22 π, 6 δ", "spin": 4, "S²": 6.03, "highest_filled_level_eV": -4.12, "dipole_D": -5.4, "starts_tried": 18}, {"distance_Å": 1.1, "screening": 0.00635, "electrons": "24 σ, 22 π, 6 δ", "spin": 4, "S²": 6.03, "highest_filled_level_eV": -3.65, "dipole_D": -5.42, "starts_tried": 18}, {"distance_Å": 1.2, "screening": 0.00452, "electrons": "24 σ, 22 π, 6 δ", "spin": 4, "S²": 6.03, "highest_filled_level_eV": -3.2, "dipole_D": -5.25, "next_configuration_eV": 0.5, "starts_tried": 18}, {"distance_Å": 1.3, "screening": 0.00326, "electrons": "24 σ, 22 π, 6 δ", "spin": 4, "S²": 6.03, "highest_filled_level_eV": -2.83, "dipole_D": -5.03, "next_configuration_eV": 0.04, "starts_tried": 21}, {"distance_Å": 1.4, "screening": 0.00235, "electrons": "25 σ, 22 π, 5 δ", "spin": 4, "S²": 6.01, "highest_filled_level_eV": -3.74, "dipole_D": -1.6, "spin_in_other_methods": {"MP2": 0}, "next_configuration_eV": 0.29, "starts_tried": 25}, {"distance_Å": 1.5, "screening": 0.00169, "electrons": "25 σ, 22 π, 5 δ", "spin": 4, "S²": 6.01, "highest_filled_level_eV": -3.72, "dipole_D": -1.64, "spin_in_other_methods": {"MP2": 0}, "next_configuration_eV": 0.46, "starts_tried": 23}, {"distance_Å": 1.6, "screening": 0.00122, "electrons": "25 σ, 22 π, 5 δ", "spin": 4, "S²": 6.01, "highest_filled_level_eV": -3.71, "dipole_D": -1.54, "next_configuration_eV": 0.61, "starts_tried": 20}, {"distance_Å": 1.8, "screening": 0.00059, "electrons": "25 σ, 22 π, 5 δ", "spin": 4, "S²": 6.01, "highest_filled_level_eV": -3.73, "dipole_D": -1.01, "next_configuration_eV": 0.76, "starts_tried": 18}, {"distance_Å": 2.0, "screening": 0.000226, "electrons": "25 σ, 22 π, 5 δ", "spin": 4, "S²": 6.0, "highest_filled_level_eV": -3.78, "dipole_D": -0.65, "next_configuration_eV": 0.47, "starts_tried": 17}, {"distance_Å": 2.2, "screening": 1.65e-05, "electrons": "25 σ, 22 π, 5 δ", "spin": 4, "S²": 6.0, "highest_filled_level_eV": -3.71, "dipole_D": -0.63, "next_configuration_eV": 0.29, "starts_tried": 22}, {"distance_Å": 2.4, "screening": -9.43e-05, "electrons": "25 σ, 22 π, 5 δ", "spin": 4, "S²": 6.01, "highest_filled_level_eV": -3.55, "dipole_D": -0.71, "next_configuration_eV": 0.18, "starts_tried": 22}]}, "convergence_with_the_basis": [{"distance_Å": 0.35, "r²SCAN_eV": {"double_zeta": 3249.3, "triple_zeta": 3199.3, "quadruple_zeta": 3196.6}, "triple_over_quadruple_in_%": 0.1}, {"distance_Å": 0.7, "r²SCAN_eV": {"double_zeta": 352.0, "triple_zeta": 344.9, "quadruple_zeta": 344.5}, "triple_over_quadruple_in_%": 0.1}, {"distance_Å": 1.2, "r²SCAN_eV": {"double_zeta": 36.25, "triple_zeta": 35.81, "quadruple_zeta": 35.72}, "triple_over_quadruple_in_%": 0.2}, {"distance_Å": 1.8, "r²SCAN_eV": {"double_zeta": 3.098, "triple_zeta": 3.115, "quadruple_zeta": 3.116}, "triple_over_quadruple_in_%": 0.0}], "against_VASP": {"about": "How close VASP's PAW files can come. These are other runs than those above: r²SCAN without spin and with Fermi smearing of 0.3 eV, for the pair and its atoms, so that both codes treat spin and occupations alike. The values are free energies. VASP had its PBE-made files, a cubic box of 11 Å and the stated cutoff. Its error is against PySCF with all electrons, and includes those of its frozen cores, its overlapping spheres, its cutoff and its box, and that of PySCF's basis. The box's reached 3.5% in tests with Cs, at 3 eV. VASP's error is given as a percentage only where the all-electron repulsion is over 3 eV. A null is a run that didn't converge or finish, as VASP's may not where its spheres overlap far.", "values": [{"distance_Å": 0.9, "all_electrons_eV": 133.2, "VASP_eV": {"Ti and Zn at 400 eV": 112.8, "Ti_pv and Zn at 400 eV": 156.1, "Ti_sv_GW and Zn_sv_GW at 900 eV": 177.5}, "error_in_%": {"Ti and Zn at 400 eV": -15.3, "Ti_pv and Zn at 400 eV": 17.2, "Ti_sv_GW and Zn_sv_GW at 900 eV": 33.3}}, {"distance_Å": 1.0, "all_electrons_eV": 85.2, "VASP_eV": {"Ti and Zn at 400 eV": 74.94, "Ti_pv and Zn at 400 eV": 96.57, "Ti_sv_GW and Zn_sv_GW at 900 eV": 100.7}, "error_in_%": {"Ti and Zn at 400 eV": -12.0, "Ti_pv and Zn at 400 eV": 13.3, "Ti_sv_GW and Zn_sv_GW at 900 eV": 18.2}}, {"distance_Å": 1.1, "all_electrons_eV": 54.64, "VASP_eV": {"Ti and Zn at 400 eV": 49.59, "Ti_pv and Zn at 400 eV": 60.65, "Ti_sv_GW and Zn_sv_GW at 900 eV": 59.3}, "error_in_%": {"Ti and Zn at 400 eV": -9.2, "Ti_pv and Zn at 400 eV": 11.0, "Ti_sv_GW and Zn_sv_GW at 900 eV": 8.5}}, {"distance_Å": 1.2, "all_electrons_eV": 35.22, "VASP_eV": {"Ti and Zn at 400 eV": 32.95, "Ti_pv and Zn at 400 eV": 38.44, "Ti_sv_GW and Zn_sv_GW at 900 eV": 36.53}, "error_in_%": {"Ti and Zn at 400 eV": -6.4, "Ti_pv and Zn at 400 eV": 9.1, "Ti_sv_GW and Zn_sv_GW at 900 eV": 3.7}}, {"distance_Å": 1.3, "all_electrons_eV": 22.92, "VASP_eV": {"Ti and Zn at 400 eV": 22.06, "Ti_pv and Zn at 400 eV": 24.69, "Ti_sv_GW and Zn_sv_GW at 900 eV": 23.3}, "error_in_%": {"Ti and Zn at 400 eV": -3.8, "Ti_pv and Zn at 400 eV": 7.7, "Ti_sv_GW and Zn_sv_GW at 900 eV": 1.7}}, {"distance_Å": 1.4, "all_electrons_eV": 15.07, "VASP_eV": {"Ti and Zn at 400 eV": 14.82, "Ti_pv and Zn at 400 eV": 16.1, "Ti_sv_GW and Zn_sv_GW at 900 eV": 15.22}, "error_in_%": {"Ti and Zn at 400 eV": -1.7, "Ti_pv and Zn at 400 eV": 6.8, "Ti_sv_GW and Zn_sv_GW at 900 eV": 1.0}}, {"distance_Å": 1.5, "all_electrons_eV": 9.99, "VASP_eV": {"Ti and Zn at 400 eV": 9.943, "Ti_pv and Zn at 400 eV": 10.61, "Ti_sv_GW and Zn_sv_GW at 900 eV": 10.08}, "error_in_%": {"Ti and Zn at 400 eV": -0.5, "Ti_pv and Zn at 400 eV": 6.2, "Ti_sv_GW and Zn_sv_GW at 900 eV": 0.9}}, {"distance_Å": 1.6, "all_electrons_eV": 6.619, "VASP_eV": {"Ti and Zn at 400 eV": 6.617, "Ti_pv and Zn at 400 eV": 7.004, "Ti_sv_GW and Zn_sv_GW at 900 eV": 6.677}, "error_in_%": {"Ti and Zn at 400 eV": 0.0, "Ti_pv and Zn at 400 eV": 5.8, "Ti_sv_GW and Zn_sv_GW at 900 eV": 0.9}}, {"distance_Å": 1.8, "all_electrons_eV": 2.768, "VASP_eV": {"Ti and Zn at 400 eV": 2.776, "Ti_pv and Zn at 400 eV": 2.934, "Ti_sv_GW and Zn_sv_GW at 900 eV": 2.793}}, {"distance_Å": 2.0, "all_electrons_eV": 0.937, "VASP_eV": {"Ti and Zn at 400 eV": 0.934, "Ti_pv and Zn at 400 eV": 1.015, "Ti_sv_GW and Zn_sv_GW at 900 eV": 0.951}}, {"distance_Å": 2.2, "all_electrons_eV": 0.082, "VASP_eV": {"Ti and Zn at 400 eV": 0.07, "Ti_pv and Zn at 400 eV": 0.122, "Ti_sv_GW and Zn_sv_GW at 900 eV": 0.094}}]}, "run_times": ["a free atom's levels in PySCF, in r²SCAN and then Hartree–Fock, to choose its frozen core, 2 runs (1 atoms): 3 to 5 s each on 16 vCPUs (AMD EPYC).", "all-electron runs of a free atom in PySCF: a search of its configurations in r²SCAN, and then LDA, PBE0, ωB97M-V, Hartree–Fock, MP2 and CCSD(T), 2 runs (1 atoms): 18 to 135 s each on 16 vCPUs (AMD EPYC).", "all-electron runs of the pair at each distance in PySCF: a search of its configurations in r²SCAN, and then LDA, PBE0, ωB97M-V, Hartree–Fock, MP2 and CCSD(T) (2 atoms): 4,147 s on 32 vCPUs (AMD EPYC).", "a search of the pair's configurations, in all-electron Hartree–Fock in PySCF (2 atoms): 2,069 s on 16 vCPUs (AMD EPYC).", "all-electron runs of a free atom in PySCF, from each high-spin filling of its s and d orbitals: r²SCAN, LDA, PBE0, ωB97M-V, Hartree–Fock, MP2 and CCSD(T) (1 atoms): 83 s on 16 vCPUs (Intel Xeon).", "all-electron r²SCAN single points without spin in PySCF, of the pair and its atoms (2 atoms): 152 s on 16 vCPUs (Intel Xeon)."]}